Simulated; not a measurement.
{"formula": "KLi4NbO5", "space_group": "P-1", "property": "point defect", "of": {"defect": "Nb vacancy"}, "method": {"name": "r²SCAN supercell at one k-point, searched from several starting structures in PBEsol, corrected for its size, and set against HSE06's band edges", "program": "VASP 6.6.1, with our DFT code for the band edges and the permittivity, and pydefect 0.10.1 for the correction"}, "notes": ["Charges from +3 to −5 were calculated, in a supercell of 88 atoms whose images lie 10.3 Å apart. There, at one mean-value k-point, away from Γ, VASP relaxed 90 defect structures with PBEsol, and then, with r²SCAN, the best at each charge that the defect held. A relaxation stops, often at its first step in the second functional, once it is predicted to gain under 4 meV more in the first or 8 meV in the second, and that gain is counted. One that runs out of steps may have up to 50 meV left. The size correction (after Kumagai and Oba) uses a static permittivity of 9.7 to 13.5 by axis.", "The remaining notes are on the crystal's structure and ground state.", "In a wide-gap oxide of Ti, V, Nb, Ta, Mo or W, the gap in r²SCAN is typically 0 to 15% below the measured edge of absorption, by our tests."], "caution": "Some of these results are doubtful; see the notes after them.", "structure": {"cell": {"a": 5.774, "b": 5.886, "c": 8.212, "alpha": 88.22, "beta": 79.08, "gamma": 60.74}, "sites": [["K", "2i", 0.1139, 0.237, 0.0829], ["Li", "2i", 0.0952, 0.6107, 0.4159], ["Li", "2i", 0.1603, -0.0018, 0.3788], ["Li", "2i", 0.3859, 0.6637, 0.1142], ["Li", "2i", 0.4079, 0.3956, 0.602], ["Nb", "2i", 0.3558, 0.9396, 0.6988], ["O", "2i", 0.0221, 0.8158, 0.2257], ["O", "2i", 0.2408, 0.7562, 0.553], ["O", "2i", 0.2799, 0.2351, 0.4659], ["O", "2i", 0.424, 0.7125, 0.869], ["O", "2i", 0.474, 0.1649, 0.7785]], "relaxed_in": "r²SCAN", "starting_structure": "a calculated one from the Materials Project"}, "values": {"stable_charges": null, "transition_levels": null}, "ground_state": {"method": "r²SCAN", "program": "our DFT code", "energy_above_hull_meV_per_atom": 0, "magnetic_order": "none"}, "notes_on_the_results": {"notes": ["The band edges are HSE06's, by our DFT code, 5.6 eV apart. Aligned by the mean electrostatic potential, HSE06's valence-band top lies 0.75 eV below r²SCAN's, and its conduction-band bottom 0.38 eV above r²SCAN's, whose gap is 4.46 eV with the supercell's settings. Unless it is said below, a deep level stays put while those edges move, so its depth changes by that edge's shift.", "The defect's levels aren't settled, since at a charge of −1 a run didn't finish or didn't settle.", "The study goes on without counting those runs of the defect, so none of the numbers below is settled. As the Fermi level rises through the gap, the defect's charge goes from +2 to 0, then −2, then −3, then −4, then −5. (+2/0) lies 0.96 eV above the valence-band top and 4.63 eV below the conduction-band bottom. It takes more than one electron at once (negative U), and there the charge +1 lies 0.45 eV higher. (0/−2) lies 2.09 eV above the valence-band top and 3.50 eV below the conduction-band bottom. It takes more than one electron at once, but there the charge −1 lies 0.06 eV higher, so near that a negative U isn't shown. (−2/−3) lies 2.94 eV above the valence-band top and 2.65 eV below the conduction-band bottom. (−3/−4) lies 3.60 eV above the valence-band top and 2.00 eV below the conduction-band bottom. (−4/−5) lies 3.75 eV above the valence-band top and 1.85 eV below the conduction-band bottom.", "At a charge of −5, one Li atom nearby moves 3.1 Å, into the empty site, and then has 3 O at 1.85 to 2.12 Å and 1 Li at 2.21 Å. At a charge of −4, with one unpaired electron and 80% of the atoms' spin on two O, one Li atom nearby moves 3.1 Å, into the empty site, and then has 4 O at 1.88 to 2.15 Å and 1 Li at 2.26 Å. At a charge of −3, one Li atom nearby moves 3.1 Å, into the empty site, and then has 5 O at 1.90 to 2.26 Å, and two O have formed a bond of 1.52 Å. At a charge of −2, with one unpaired electron and 77% of the atoms' spin on one O, one Li atom nearby moves 3.2 Å, into the empty site, and then has 5 O at 1.99 to 2.07 Å, and two O have formed a bond of 1.52 Å. At a charge of 0, with one unpaired electron and 79% of the atoms' spin on two O, one Li atom nearby moves 2.7 Å, into the empty site, and then has 6 O at 1.90 to 2.23 Å, and 4 atoms have between them formed 2 O–O bonds of 1.38 to 1.49 Å.", "Formation energy, not settled: 2.93 eV with the Fermi level in mid-gap (2.41 eV at the valence-band top and −9.16 eV at the conduction-band bottom), under the conditions of growth that favour the defect most, with a chemical potential, counted from the element at 0 K, of −9.54 eV for Nb, in equilibrium with O₂ gas at 1000 K and 1 bar, solid K₃NbO₄ (structure by analogy) and solid KLi₆NbO₆ from OQMD. Under the conditions that favour it least, it costs 9.27 eV more. Where the energy is below zero, the defect would form until it had moved the Fermi level.", "At a charge of −3 the defect can capture a hole from the valence-band top, which frees 2.94 eV. Its luminescence isn't settled, since its levels aren't, so these numbers are only for information. The atoms then move, by 2.9 amu^½ Å in mass-weighted distance, and give 0.99 eV to phonons, so the emission peaks at 1.95 eV. Of that relaxation, 0.50 eV is the correction for the cell's size, mostly for the ions' polarisation beyond it. The motion and its forces are only those within the cell. By the forces that set off that motion, the phonons' mean energy is 61 meV, and so the Huang–Rhys factor is 16. That makes the band 0.58 eV wide at half its height in the cold, and 0.64 eV at 300 K. The two states' parabolas cross 0.96 eV up, which is the classical barrier to capture without light. Any error in HSE06's gap passes into these energies.", "At a charge of −1 at least one starting structure didn't settle, or rearranged the whole cell, and is left out. At a charge of −3 or above, the vacancy's holes can bond the anions around it in many ways. So further starting structures brought those anions together, or moved one towards the empty site. The most promising new structures, if any, were also relaxed in r²SCAN, and count where it finds them clearly lower. A still lower one isn't ruled out. At a charge of −5 the correction for the cell's size is 5.3 eV. It takes the charge as a point, and hasn't been tested here at so high a charge, so what rests on that state is less sure than usual.", "At a charge of −5, −4, −3, −2 and 0 it has in effect become Li on Nb's site beside a vacancy of Li. No barrier to that change was calculated, so a plain vacancy may persist, with other levels. Only the nearest neighbours are listed, so longer bonds may be left out."], "on_the_method": {"known_error": "This sort of defect wasn't checked systematically, but donors' levels deeper than 0.1 eV were 0.4 eV from measured ones on average, and anion vacancies' 0.6 eV; formation energies were 0.5 eV off for Schottky and Frenkel pairs, nearly all in halides, and a like calculation of neutral oxygen vacancies was 0.8 eV off."}}, "run_times": {"this_property": ["Our DFT code, r²SCAN single point (22 atoms, 48 k-points): 10 s on 4 vCPUs (AMD EPYC).", "Our DFT code, HSE06 single point with band energies (22 atoms, 24 k-points, bands at 5 k-points): 2.1 min on 16 vCPUs (AMD EPYC).", "Our DFT code, r²SCAN single point with band energies (22 atoms, 75 k-points, bands at 4 k-points): 7 s on 16 vCPUs (AMD EPYC).", "Our DFT code, r²SCAN DFPT Γ-point phonons, permittivity and Born charges with their ground state (22 atoms, 48 k-points, further k-points of its own for the field's response): 42 s on 16 vCPUs (AMD EPYC).", "pydefect, finite-size charge corrections, 103 runs: 2 to 4 s each on 4 vCPUs, summing to 4.5 min.", "Its runs, timed or not, include those on the perfect crystal, and any on an element, but not those behind its hull of competing phases."]}}